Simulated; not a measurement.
{"formula": "KVF4", "space_group": "Pna2_1", "property": "band gap", "method": {"name": "HSE06, without phonons or spin–orbit coupling", "program": "dft", "known_error": "In our tests on 44 magnetic insulators of 3d metals, HSE06 missed the measured gap, mostly an edge of absorption, by 0.7 eV on average, and was usually too wide."}, "notes": ["Excitations within a partly filled d shell can absorb light far below this gap.", "Coordinates of k are in the reciprocal axes of the conventional cell.", "The remaining notes are on the crystal's structure and ground state.", "r²SCAN+U can choose the wrong magnetic order, or give one to a crystal that really has none.", "With a U, an order of the d orbitals can distort a crystal far more than it really does."], "caution": "The crystal's structure or ground state is in some doubt; see the notes after the results.", "structure": {"cell": {"a": 12.224, "b": 7.774, "c": 7.598}, "sites": [["K", "4a", 0.0123, 0.1237, 0], ["K", "4a", 0.0285, 0.625, 0.0012], ["V", "4a", 0.2478, 0.3741, 0.2515], ["V", "4a", 0.2478, 0.3742, 0.7499], ["F", "4a", 0.0961, 0.3633, 0.2057], ["F", "4a", 0.0964, 0.3643, 0.7986], ["F", "4a", 0.1008, 0.8858, 0.7988], ["F", "4a", 0.1015, 0.8851, 0.1995], ["F", "4a", 0.2111, 0.4181, 0.5058], ["F", "4a", 0.2172, 0.8303, 0.4954], ["F", "4a", 0.2456, 0.6189, 0.2022], ["F", "4a", 0.2458, 0.6292, 0.7994]], "relaxed_in": "r²SCAN+U (U = 1 eV on V)", "starting_structure": "a calculated one from the Materials Project"}, "values": {"band_gap_eV": 3.63, "gap_type": "indirect, but nearly direct", "valence_top_at": "zone-boundary point k = (0, 0.5, 0.5)", "conduction_bottom_at": "zone-boundary point k = (0.5, 0, 0)", "least_direct_gap_eV": 3.65, "least_direct_gap_at": "zone-boundary point k = (0.5, 0, 0)", "sizes_of_the_largest_moments_within_atomic_spheres_μB": {"V": 1.51}}, "ground_state": {"method": "r²SCAN+U", "program": "dft", "energy_above_hull_meV_per_atom": 0, "band_gap_eV": 1.86, "magnetic_order": "antiferromagnetic", "kind_of_order_is_decided_in_this_method": false}, "notes_on_the_results": {"notes": ["The remaining notes are on the crystal's structure and ground state.", "The crystal's structure is within 0.1 Å of space group Pnma.", "The crystal's relaxation began in space group Pnma with 48 atoms in the primitive cell, and didn't keep that symmetry.", "The magnetic order is undecided, since the lowest states are too close to rank with confidence."]}, "run_times": {"this_property": ["HSE06 single point with band energies (48 atoms, 8 k-points, bands at 4 k-points, spin-polarised): 6.4 min on 32 vCPUs (Intel Xeon)."]}}